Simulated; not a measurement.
{"formula": "CsPaGeO5", "space_group": "C2/c", "property": "electric field gradients and quadrupole couplings", "method": {"name": "r²SCAN", "program": "dft", "known_error": "In our tests on 74 crystals, 83 quadrupole couplings of various elements lay typically 10% from the measured ones, and within 25% four times in five, though small ones can be far off."}, "notes": ["The gradients are for atoms at rest. Vzz is the tensor's principal value of largest size. A coupling is the size of eQVzz/h, for the isotope's tabulated quadrupole moment Q (Stone, IAEA, INDC(NDS)-0833, 2021). A site's number counts its element's sites in the structure's order. The gradients are calculated with harder PAW data than usual, which can change the gradients at elements other than Pa by about a tenth.", "Spin–orbit coupling is left out, which can move the gradients at and beside Pa. In our tests it moved some heavy elements' by next to nothing, and Bi's in Bi₂Se₃ by over half.", "The remaining notes are on the crystal's structure and ground state.", "Few compounds of Pa have been made, so a missing competing phase is likelier than usual.", "Where empty 5f levels set the gap, that in r²SCAN can be far narrower than a hybrid functional's, and we haven't tested it against measurement.", "With spin–orbit coupling a gap in r²SCAN is usually too narrow, so it needn't be nearer the real one than the gap without."], "caution": "Some of these results are doubtful; see the notes after them.", "values": {"sites": {"Cs": {"Vzz_1e21_V_per_m2": -10.9, "asymmetry": 0.94, "isotope": "133Cs", "quadrupole_coupling_size_MHz": 0.901, "highest_NQR_line_MHz": 0.175}, "Pa": {"Vzz_1e21_V_per_m2": 65.3, "asymmetry": 0.18, "Vzz_axis": "at 70° to its shortest bond (to O)"}, "Ge": {"Vzz_1e21_V_per_m2": 2.28, "asymmetry": 0.61, "isotope": "73Ge", "quadrupole_coupling_size_MHz": 10.8, "highest_NQR_line_MHz": 1.74}, "O1": {"Vzz_1e21_V_per_m2": -1.14, "asymmetry": 0.98, "isotope": "17O", "quadrupole_coupling_size_MHz": 0.705, "highest_NQR_line_MHz": 0.187}, "O2": {"Vzz_1e21_V_per_m2": 9.29, "asymmetry": 0.09, "isotope": "17O", "quadrupole_coupling_size_MHz": 5.75, "highest_NQR_line_MHz": 1.72}, "O3": {"Vzz_1e21_V_per_m2": 9.75, "asymmetry": 0.13, "isotope": "17O", "quadrupole_coupling_size_MHz": 6.04, "highest_NQR_line_MHz": 1.8}}}, "structure": {"cell": {"a": 7.624, "b": 10.109, "c": 8.166, "beta": 116.22}, "sites": [["Cs", "4e", 0, 0.3353, 0.25], ["Pa", "4a", 0, 0, 0], ["Ge", "4e", 0, 0.693, 0.25], ["O", "4e", 0, 0.0528, 0.25], ["O", "8f", 0.0714, 0.2017, 0.6161], ["O", "8f", 0.1989, 0.4113, 0.883]], "relaxed_in": "r²SCAN", "starting_structure": "a calculated one from the Alexandria database"}, "ground_state": {"method": "r²SCAN", "program": "dft", "energy_above_hull_meV_per_atom": 37, "magnetic_order": "none"}, "notes_on_the_results": {"notes": ["Where the asymmetry is near 1, Vzz's sign and axis say little."]}, "run_times": {"this_property": ["r²SCAN single point with electric field gradients (16 atoms, 150 k-points, 800 eV cutoff): 61 s on 16 vCPUs (Intel Xeon)."]}}